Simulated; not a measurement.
{"formula": "SrMg2CrH8", "space_group": "P-3m1", "property": "plasma frequency and Fermi velocity", "method": {"name": "r²SCAN", "program": "The DFT code and BoltzTraP2 26.3.1", "known_error": "In our tests on 28 metals, its plasma frequencies missed the measured ones by 13% in the median and were mostly too high, most of all in the magnets Fe and FeSn, at 1.7 and 2.6 times the measured."}, "notes": ["BoltzTraP2 interpolated the bands from 550 irreducible k-points. The sums over the Fermi surface are at 300 K, without spin–orbit coupling. The plasma frequency is Drude's, unscreened. All electrons are taken to have one mean free path λ, which isn't calculated. Correlations that make electrons heavier are left out.", "These are the figures of the magnetic order that is given, and can change much with that order.", "The remaining notes are on the crystal's structure and ground state.", "r²SCAN can give a metal moments that are too large, or that the real one lacks, and can choose the wrong order.", "r²SCAN puts the magnetic metals Cr, Fe and Co too low in energy beside many of their compounds, so this crystal's energy above the hull may be too high."], "caution": "The crystal's structure or ground state is in some doubt; see the notes after the results.", "structure": {"cell": {"a": 4.626, "c": 6.593}, "sites": [["Sr", "1a", 0, 0, 0], ["Mg", "2d", "1/3", "2/3", 0.3716], ["Cr", "1b", 0, 0, 0.5], ["H", "2d", "1/3", "2/3", 0.0836], ["H", "6i", 0.169, 0.831, 0.6488]], "relaxed_in": "r²SCAN", "starting_structure": "a calculated one, made by putting other elements into a structure from the Materials Project or the Crystallography Open Database and relaxing it with the learned potential PET-OMat"}, "values": {"plasma_frequency_eV": 1.49, "rms_fermi_velocity_1e5_m_per_s": 2.53, "resistivity_times_mean_free_path_1e-16_ohm_m2": 58.6, "lowest_plasma_frequency_eV": 0.6, "highest_plasma_frequency_eV": 1.77, "resistivity_times_mean_free_path_along_best_axis_1e-16_ohm_m2": 41.5, "resistivity_times_mean_free_path_along_worst_axis_1e-16_ohm_m2": 338, "spin_polarisation_of_current_percent": -100}, "ground_state": {"method": "r²SCAN", "program": "dft", "energy_above_hull_meV_per_atom": 37, "magnetic_order": "ferromagnetic", "kind_of_order_is_decided_in_this_method": false}, "notes_on_the_results": {"notes": ["The plasma frequency is 1.77 eV in the ab plane and 0.60 along c, with a root mean square of 1.49.", "The resistivity times λ is 41.5 × 10⁻¹⁶ Ω m² in the ab plane and 338 along c, with a harmonic mean of 58.6.", "The mean plasma frequency is 0.00 eV for the majority spin and 1.49 eV for the minority spin, which add in squares. In these sums the two spins have 0.00 and 0.13 states per eV and atom. With one relaxation time, the current's spin polarisation is 100%, in favour of the minority spin.", "The remaining notes are on the crystal's structure and ground state.", "The magnetic order is undecided, since the lowest states are too close to rank with confidence.", "The ground state's Fermi level lies about 0.7 eV above a gap of about 1.1 eV, with 1 electron between them for every 12 atoms."]}, "run_times": {"this_property": ["r²SCAN single point with band energies, 5 runs (12 atoms, 1,152 k-points, spin-polarised): from 15 s (bands at 80 k-points) to 26 s (bands at 550 k-points) on 16 vCPUs, summing to 1.8 min.", "BoltzTraP2, band interpolation and Boltzmann transport, 3 runs (12 atoms, 3 bands): from 2 s (80 irreducible k-points) to 4 s (550 irreducible k-points) on 4 vCPUs (AMD EPYC), summing to 8 s.", "Together these used 29 vCPU-minutes."]}}